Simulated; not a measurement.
{"formula": "Ba2Sn3O8", "space_group": "C2/m", "property": "core-level binding energy in X-ray photoemission", "of": {"line": "O 1s"}, "method": {"name": "HSE06 without the valence electrons' spin–orbit coupling, with a core electron taken out of one atom in a supercell of 52 atoms, and the valence electrons relaxed (ΔSCF)", "program": "dft", "known_error": "In our tests without moments, this calculation in HSE06 missed 25 measured lines of B to Ti by 0.45 eV on average, mostly on the low side."}, "notes": ["The hole leaves the supercell charged. The DFT code adds 0.58 eV for its periodic images, with the electrons' permittivity of 3.3 to 3.7 that it gives in r²SCAN.", "Counted from the valence band's top, an energy tells as much of that top as of the atom's charge, and a spectrum that is counted from the Fermi level would lie higher.", "The sites of O are numbered as the structure lists them, and a value without a site is the mean over its atoms.", "The energies are the calculation's own, with no measured line to set their scale. In the supercell, the DFT code's search for a lower state of the electrons was off. Satellites, vibrations and surfaces are left out.", "The remaining notes are on the crystal's structure and ground state.", "The gap in r²SCAN is typically 20 to 30% too narrow, by our tests."], "values": {"binding_energy_from_the_valence_band_top_eV": 526.52, "binding_energy_from_the_valence_band_top_by_site_eV": {"O1": 526.81, "O2": 526.4, "O3": 526.42}, "counted_from": "the valence band's top"}, "structure": {"cell": {"a": 12.628, "b": 6.49, "c": 5.475, "beta": 110.01}, "sites": [["Ba", "4i", 0.2822, 0, 0.832], ["Sn", "2a", 0, 0, 0], ["Sn", "4h", 0, 0.2594, 0.5], ["O", "4i", 0.0914, 0, 0.4031], ["O", "4i", 0.3966, 0, 0.5215], ["O", "8j", 0.0929, 0.2169, 0.8853]], "relaxed_in": "r²SCAN", "starting_structure": "a calculated one, made by putting other elements into a structure from the Materials Project or the Crystallography Open Database and relaxing it with the learned potential PET-OMat"}, "ground_state": {"method": "r²SCAN", "program": "dft", "energy_above_hull_meV_per_atom": 46, "magnetic_order": "none"}, "notes_on_the_results": {"notes": ["The same calculation in plain r²SCAN gives a mean of 527.99 eV. Part of that difference is the core's own, and alike in all of the element's crystals."]}, "run_times": {"this_property": ["HSE06 single point (13 atoms, 36 k-points): 11 s on 16 vCPUs (AMD EPYC).", "r²SCAN DFPT permittivity and Born charges with their ground state (13 atoms, 100 k-points, 100-point k-mesh for the density and further k-points of its own for the field's response): 15 s on 16 vCPUs (AMD EPYC).", "pydefect, image-charge correction: 1 s on 4 vCPUs (Intel Xeon).", "HSE06 ΔSCF core-level binding energy from a ground state and a spin-polarised core-hole run, 2 runs (52 atoms, 9 k-points): 20 to 21 min each on 16 vCPUs (AMD EPYC).", "HSE06 ΔSCF core-level binding energy from a ground state and a spin-polarised core-hole run (52 atoms, 9 k-points): 12 min on 32 vCPUs (AMD EPYC).", "r²SCAN single point (13 atoms, 36 k-points): 5 s on 4 vCPUs (AMD EPYC).", "r²SCAN ΔSCF core-level binding energy from a ground state and a spin-polarised core-hole run, 3 runs (52 atoms, 9 k-points): 35 to 53 s each on 16 vCPUs (AMD EPYC), summing to 2.2 min.", "Together these used 18 vCPU-hours."]}}